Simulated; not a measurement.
{"formula": "PbGe(PO4)2", "space_group": "C2/c", "property": "surface energy and band edges", "of": {"face": "(2 0 -1)", "terminations": ["half a plane of PbO2, with 2 O at 1.24 Å beneath it as cut", "half a plane of PbO2, with 2 O at 1.25 Å beneath it as cut"]}, "method": {"name": "r²SCAN on a slab, with HSE06 for the band edges that are marked so", "program": "dft", "known_error": "In our tests on ten faces, ionisation energies were on average 0.4 eV off in HSE06 and 0.8 in r²SCAN, and up to 1.1 and 1.7 too low (MgO), and seven faces' affinities 0.3 and 0.4 eV off on average, and up to 0.9 and 1.2; the surface energy is untested."}, "notes": ["The band edges are the crystal's own, and leave out the face's states in the gap, which either side may hold.", "The cut leaves half of one plane on each side, and a face that ends in a whole plane can have very different values.", "The cut breaks 9.1 Pb–O (2.58 to 2.75 Å) and 4.5 Ge–O (1.83 Å) bonds per nm², for the two new faces together.", "The slab's two sides differ, so its energy and stress are their means, and any pair of numbers is in the order of the terminations.", "The slab is bare and stoichiometric. A learned potential (PET-OMat) chose its cut and starting positions, from which r²SCAN relaxed it, with its middle held. A reconstruction may have been missed.", "The remaining notes are on the crystal's structure and ground state.", "The gap in r²SCAN is typically 20 to 30% too narrow, by our tests.", "With spin–orbit coupling a gap in r²SCAN is usually too narrow, so it needn't be nearer the real one than the gap without."], "caution": "Some of these results are doubtful; see the notes after them.", "values": {"mean_surface_energy_J_per_m2": 0.71, "ionisation_energy_eV": [8.0, 8.09], "electron_affinity_eV": [3.11, 3.2], "ionisation_energy_hse06_eV": [8.69, 8.78], "electron_affinity_hse06_eV": [2.8, 2.89], "filled_surface_states_above_valence_top_eV": 0.73, "empty_surface_states_below_conduction_bottom_eV": 0.68, "mean_tensile_surface_stress_averaged_over_directions_N_per_m": 1.6, "outer_atoms_move_out_from_slab_middle_A": [{"Pb": -0.49, "O": 0.12}, {"O": {"least": 0.05, "greatest": 0.22}, "Pb": -0.5}]}, "structure": {"cell": {"a": 16.518, "b": 5.065, "c": 7.979, "beta": 115.11}, "sites": [["Pb", "4e", 0, 0.673, 0.25], ["Ge", "4c", 0.25, 0.25, 0], ["P", "8f", 0.1494, 0.2395, 0.2649], ["O", "8f", 0.0554, 0.2852, 0.1173], ["O", "8f", 0.1515, 0.0272, 0.8641], ["O", "8f", 0.1694, 0.4643, 0.4105], ["O", "8f", 0.2234, 0.2309, 0.1996]], "relaxed_in": "r²SCAN", "starting_structure": "a calculated one from the Materials Cloud three-dimensional crystals database, as copied in the data set Massive Atomic Diversity", "slab": {"atoms": 144, "thickness_A": 20.5, "surface_cell": {"a": 9.08, "b": 10.13, "gamma": 106.2}}}, "ground_state": {"method": "r²SCAN", "program": "dft", "energy_above_hull_meV_per_atom": 0, "magnetic_order": "none"}, "notes_on_the_results": {"notes": ["The face's states suggest that broken Ge–O bonds are left dangling, and a face that rebonds can have a far lower energy and other band edges.", "The surface stress isn't converged with thickness: a thinner slab gives 1.9 N/m.", "The values leave out spin–orbit coupling, which takes the crystal's gap from 4.89 to 4.44 eV, and can move both band edges."]}, "run_times": {"this_property": ["The learned potential PET-OMat, first guess at the structure, which DFT may not use (24 atoms): 15 s on 4 vCPUs (AMD EPYC).", "The learned potential PET-OMat, screening and relaxations of candidate slabs, 3 runs (at most 128 atoms): from 3.1 min (1 face) to 14 min (15 faces) on 16 vCPUs (AMD EPYC), summing to 25 min.", "r²SCAN relaxation in a fixed cell, 6 runs (cell with vacuum): from 26 s (48 atoms, 12 k-points, 6 steps) to 86 s (120 atoms, 4 k-points, 10 steps) on 16 vCPUs, summing to 5.4 min.", "r²SCAN single point, 11 runs: from 10 s (48 atoms, 12 k-points, cell with vacuum) to 67 s (144 atoms, 6 k-points, cell with vacuum) on 16 vCPUs, summing to 5.5 min.", "r²SCAN single point, 2 runs (24 atoms): 13 s (48 k-points) and 19 s (63 k-points) on 4 vCPUs (AMD EPYC).", "r²SCAN single point with band energies, 3 runs (cell with vacuum): from 53 s (72 atoms, 12 k-points, bands at 29 k-points) to 3.4 min (144 atoms, 6 k-points, bands at 14 k-points) on 16 vCPUs, summing to 6.2 min.", "r²SCAN single point with band energies, 2 runs (24 atoms, bands at 1 k-point): 8 s (16 k-points) and 12 s (36 k-points) on 4 vCPUs (AMD EPYC).", "HSE06 single point with band energies (24 atoms, 16 k-points, bands at 1 k-point): 14 s on 16 vCPUs (AMD EPYC).", "HSE06 single point, 3 runs (cell with vacuum): from 48 s (48 atoms, 6 k-points) to 3.1 min (96 atoms, 4 k-points) on 16 vCPUs, summing to 5.2 min.", "Together these used 13 vCPU-hours.", "These runs were for 3 cuts of its faces together."]}}